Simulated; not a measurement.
{"material": "amorphous SiO₂/largely crystalline HfO₂ with an oxide layer of 75% Ge and 25% Ti", "family": "dipole layers between amorphous silica and largely crystalline hafnia", "design": {"dopant": "Ge", "codopant": "Ti", "share": 25}, "added_cations_1e14_per_cm2": {"Ge": 5.44, "Ti": 1.81}, "method": "Learned potentials made this structure. NEP89 quenched the two films, and PET-MAD relaxed them, and then, with every mass set to 25 u, melted the middle of the stack at 5000 K, held it at 3200 K for 4.5 ps, cooled it to 1400 K in 9 ps and then to 100 K, and relaxed it. r²SCAN at 500 eV (PAW, Γ point, dipole correction) then relaxed it for up to 12 steps, towards 0.12 eV/Å. Atoms tagged 0 stayed where the potentials put them, and those tagged 2 moved as one body. The undoped stacks' and crystalline oxides' values were calculated beforehand in the DFT code, with the same PAW files. A threshold shift is the vacuum step of a blank, which is the same stack with a layer of HfO₂, less this stack's.", "check_against_measurements": "This method missed its check: for six elements, differences between mean shifts were 0.32 V off, where 0.25 was allowed and predicting no change gives 0.44. That supports a large change's direction, and not its size. The other quantities are unchecked. No measured shift was compared for Ge. Measured with Ti alone, in other stacks: about +0.25 V for 1 nm of its oxide (Maeng et al., Applied Physics Letters 96, 082905, 2010).", "limits": "There is no silicon channel, gate metal or fixed charge, and the layer was put at the interface by hand. The potentials have no explicit long-range electrostatics. PET-MAD's energies favour large dipoles more than r²SCAN's do, so it probably exaggerates differences between layers. The slab's free faces can set its gap. The melt's height is fixed by an assumed volume for each oxide, which the added thickness mostly repeats.", "note": "This is one small glass. Its step scatters from glass to glass by 0.6 to 1.2 V, depending on the layer, so only the mean of many is a prediction. A state's shares are as the DFT code divides it among the atoms, and another division would give other shares.", "zero_of_the_shifts": "The blank only adds HfO₂ to HfO₂, which should shift nothing, yet its vacuum step lies 0.26 ± 0.05 V from that of the stack with no layer, for an unknown cause. So the zero of these shifts is unsure by about that much, and those from the blank were mostly more negative than the measured ones. This layer's mean shift is negative from the blank and positive from the stack with no layer, so the calculation doesn't show which way it moves a threshold.", "threshold_shift_of_all_cells_V": {"mean": -0.03, "standard_error": 0.064, "cells": 124, "mean_from_the_stack_with_no_layer": 0.237}, "r2SCAN": {"vacuum_step_hafnia_less_silica_eV": -1.689, "slab_gap_eV": 3.333, "highest_filled_state_shares": {"O": 0.95, "Si": 0.01, "Hf": 0.03, "Ti": 0.01, "Ge": 0.01}, "lowest_empty_state_shares": {"O": 0.25, "Si": 0.0, "Hf": 0.09, "Ti": 0.64, "Ge": 0.02}, "threshold_shift_V": 0.189, "largest_force_left_eV_per_angstrom": 0.119, "dopants": {"Ge": {"effective_coordination_number": 4.37, "oxygen_bond_angstrom": 1.802, "share_of_its_oxygens_on_Si": 0.32, "share_of_its_oxygens_on_Hf": 0.6}, "Ti": {"effective_coordination_number": 4.12, "oxygen_bond_angstrom": 1.858, "share_of_its_oxygens_on_Si": 0.0, "share_of_its_oxygens_on_Hf": 0.67}}, "Si_O_Si_bridges": 43, "oxygens_on_one_Si": 10, "O_O_bonds": 0}, "structure_from_the_learned_potentials": {"cell_angstrom": [10.5, 10.5, 29.0], "elements": "O Si O O O O Si O O O Si O O O Si O O Si O Si O Si O O O Si O Si Si O Si Si O O O O Si O O O O O Si O O O O O Si Si Si Si O O O O O O O O Si O O Si Si Si O O Si O Si O O Hf O Hf Hf Hf Hf O Hf O Hf Hf O O Hf O Hf O Hf O Hf O O Hf O O O Hf O Hf O O O O O O O O O O Hf O O O O O O O O O O O Hf Hf Hf O Hf O O Hf O O O O Hf O Hf O Hf O O O Ti O O Ge Ge O Ge O O O O Ti Ge Ge O O O O O O Ge O O O", "tags": "010100001001101001000101011101000010001111011110110101011011111010010011112211221221121212112222111112212221122121222111122212211112121112222121111111111111111111111111", "positions_angstrom": [[2.121, 7.28, 5.183], [6.054, 8.621, 9.919], [10.264, 1.556, 7.918], [5.803, 3.323, 13.072], [2.691, 8.242, 7.672], [8.355, 8.876, 6.738], [4.831, 10.38, 6.067], [0.05, 10.174, 5.957], [8.608, 10.135, 12.791], [6.27, 8.581, 8.305], [0.687, 0.964, 6.694], [2.598, 9.818, 11.398], [1.671, 3.095, 9.731], [10.127, 7.461, 5.554], [2.249, 9.075, 12.781], [0.096, 8.623, 7.97], [5.405, 4.219, 6.333], [4.928, 5.758, 10.096], [1.073, 3.748, 7.523], [0.381, 2.865, 8.677], [3.674, 9.359, 5.488], [9.044, 2.181, 10.956], [3.021, 3.514, 5.66], [10.08, 9.115, 10.876], [0.8, 4.905, 5.199], [6.872, 4.13, 12.11], [7.924, 5.071, 12.928], [4.388, 2.608, 12.689], [0.868, 6.426, 5.767], [5.969, 4.987, 11.071], [1.425, 3.586, 5.948], [3.498, 0.993, 8.289], [4.831, 1.484, 5.593], [4.603, 10.494, 7.659], [7.499, 8.778, 10.651], [6.742, 6.724, 6.576], [9.913, 8.779, 6.508], [4.023, 2.496, 7.891], [3.378, 0.998, 9.848], [1.897, 5.276, 14.634], [8.55, 0.723, 10.377], [9.995, 1.825, 12.221], [6.857, 8.356, 6.82], [3.347, 5.332, 10.236], [6.215, 9.897, 13.982], [9.674, 3.101, 9.749], [5.192, 7.331, 10.386], [1.055, 6.288, 7.385], [0.947, 6.501, 15.026], [8.832, 6.414, 13.06], [1.317, 7.613, 8.275], [0.281, 7.684, 11.149], [0.813, 2.128, 5.544], [1.31, 7.818, 12.403], [2.126, 0.716, 7.437], [4.444, 0.999, 12.384], [1.598, 4.312, 12.061], [6.137, 9.443, 5.824], [7.712, 2.995, 11.361], [1.164, 7.261, 9.848], [3.948, 0.148, 11.081], [1.788, 7.925, 15.063], [0.413, 6.49, 16.565], [5.452, 5.758, 6.946], [8.64, 9.814, 11.159], [3.242, 7.932, 6.155], [4.287, 6.706, 6.339], [5.202, 9.862, 10.479], [4.372, 2.923, 6.348], [5.309, 5.519, 8.553], [2.55, 3.982, 10.764], [9.632, 6.644, 11.646], [8.617, 1.03, 15.166], [9.208, 7.932, 16.536], [2.515, 3.333, 21.796], [4.265, 4.747, 22.282], [7.788, 5.703, 18.65], [9.545, 3.058, 19.672], [4.265, 9.994, 22.295], [6.019, 5.859, 22.002], [6.097, 8.584, 19.74], [9.514, 3.329, 21.8], [0.765, 4.744, 22.282], [2.359, 8.535, 19.576], [3.732, 8.631, 13.263], [2.515, 0.607, 21.999], [9.432, 8.459, 19.747], [4.264, 8.62, 23.767], [0.606, 0.482, 18.132], [7.761, 3.371, 23.754], [4.544, 0.764, 17.615], [4.678, 5.108, 16.796], [9.516, 2.078, 23.384], [2.514, 8.581, 21.812], [4.261, 3.375, 23.753], [0.766, 9.992, 22.295], [6.457, 4.098, 18.235], [7.961, 1.896, 19.998], [0.729, 9.829, 20.011], [0.777, 5.74, 18.585], [4.276, 4.512, 19.963], [7.767, 4.745, 22.285], [0.764, 6.179, 23.813], [7.728, 9.703, 20.148], [4.266, 0.936, 23.812], [6.012, 3.334, 21.798], [6.012, 8.582, 21.812], [4.564, 1.878, 19.403], [7.671, 7.242, 19.965], [0.766, 0.934, 23.814], [0.768, 3.373, 23.752], [0.77, 7.29, 19.932], [2.515, 7.326, 23.391], [9.62, 9.4, 17.896], [7.77, 6.178, 23.815], [9.515, 0.602, 22.004], [6.017, 0.607, 22.001], [0.771, 4.47, 20.185], [2.859, 6.765, 18.655], [9.465, 6.942, 18.4], [7.423, 3.356, 15.871], [9.516, 5.857, 21.997], [9.513, 8.578, 21.81], [4.265, 6.18, 23.811], [6.324, 2.843, 19.79], [7.764, 9.992, 22.297], [6.015, 2.082, 23.382], [3.709, 10.071, 15.72], [2.604, 2.889, 19.536], [5.598, 9.331, 17.845], [9.478, 1.828, 17.741], [2.516, 2.083, 23.381], [4.19, 9.388, 20.114], [2.514, 5.859, 21.997], [5.604, 6.795, 18.582], [7.783, 4.451, 20.262], [10.279, 0.924, 14.024], [7.765, 0.933, 23.817], [9.517, 7.325, 23.391], [0.765, 8.62, 23.767], [6.017, 7.328, 23.393], [1.957, 9.247, 17.659], [7.76, 8.619, 23.768], [6.594, 1.549, 17.58], [5.751, 3.558, 16.577], [3.831, 3.151, 11.285], [0.808, 0.374, 16.06], [4.759, 9.15, 14.532], [1.781, 3.767, 13.735], [7.399, 8.854, 16.019], [4.065, 5.479, 18.421], [7.778, 7.574, 13.47], [4.511, 2.268, 16.372], [9.511, 4.527, 18.293], [4.998, 7.652, 15.426], [6.073, 7.733, 16.808], [7.888, 9.204, 14.196], [8.102, 1.869, 16.604], [1.554, 10.146, 13.816], [2.427, 4.334, 18.176], [9.994, 6.376, 14.239], [2.579, 1.248, 18.152], [7.573, 6.559, 16.764], [0.647, 2.672, 14.437], [1.944, 9.56, 15.763], [3.342, 2.97, 13.865], [9.593, 9.079, 14.906], [0.749, 1.969, 19.626]]}, "structure_after_r2SCAN": {"cell_angstrom": [10.5, 10.5, 29.0], "elements": "O Si O O O O Si O O O Si O O O Si O O Si O Si O Si O O O Si O Si Si O Si Si O O O O Si O O O O O Si O O O O O Si Si Si Si O O O O O O O O Si O O Si Si Si O O Si O Si O O Hf O Hf Hf Hf Hf O Hf O Hf Hf O O Hf O Hf O Hf O Hf O O Hf O O O Hf O Hf O O O O O O O O O O Hf O O O O O O O O O O O Hf Hf Hf O Hf O O Hf O O O O Hf O Hf O Hf O O O Ti O O Ge Ge O Ge O O O O Ti Ge Ge O O O O O O Ge O O O", "tags": "010100001001101001000101011101000010001111011110110101011011111010010011112211221221121212112222111112212221122121222111122212211112121112222121111111111111111111111111", "positions_angstrom": [[2.121, 7.28, 5.183], [6.057, 8.543, 9.914], [10.264, 1.556, 7.918], [5.775, 3.192, 13.068], [2.691, 8.242, 7.672], [8.355, 8.876, 6.738], [4.831, 10.38, 6.067], [0.05, 10.174, 5.957], [8.635, 10.001, 12.746], [6.27, 8.581, 8.305], [0.687, 0.964, 6.694], [2.566, 9.669, 11.26], [1.691, 3.039, 9.698], [10.127, 7.461, 5.554], [2.23, 8.917, 12.642], [0.096, 8.623, 7.97], [5.405, 4.219, 6.333], [4.94, 5.679, 10.105], [1.073, 3.748, 7.523], [0.381, 2.865, 8.677], [3.674, 9.359, 5.488], [9.066, 2.069, 10.936], [3.021, 3.514, 5.66], [10.078, 8.989, 10.839], [0.8, 4.905, 5.199], [6.853, 3.99, 12.092], [7.863, 4.961, 12.92], [4.364, 2.46, 12.67], [0.868, 6.426, 5.767], [5.976, 4.834, 11.026], [1.425, 3.586, 5.948], [3.498, 0.993, 8.289], [4.831, 1.484, 5.593], [4.603, 10.494, 7.659], [7.504, 8.686, 10.63], [6.742, 6.724, 6.576], [9.913, 8.779, 6.508], [4.023, 2.496, 7.891], [3.382, 0.957, 9.846], [1.874, 5.049, 14.559], [8.573, 0.621, 10.33], [10.037, 1.663, 12.17], [6.857, 8.356, 6.82], [3.363, 5.253, 10.282], [6.189, 9.764, 13.978], [9.682, 3.06, 9.774], [5.237, 7.241, 10.42], [1.055, 6.288, 7.385], [0.943, 6.284, 14.924], [8.775, 6.306, 13.014], [1.317, 7.613, 8.275], [0.242, 7.542, 11.104], [0.813, 2.128, 5.544], [1.3, 7.641, 12.328], [2.126, 0.716, 7.437], [4.382, 0.854, 12.372], [1.577, 4.131, 12.047], [6.137, 9.443, 5.824], [7.721, 2.842, 11.397], [1.14, 7.157, 9.812], [3.918, 0.033, 11.034], [1.796, 7.689, 14.924], [0.444, 6.228, 16.464], [5.452, 5.758, 6.946], [8.653, 9.711, 11.117], [3.242, 7.932, 6.155], [4.287, 6.706, 6.339], [5.197, 9.777, 10.466], [4.372, 2.923, 6.348], [5.309, 5.519, 8.553], [2.561, 3.89, 10.761], [9.588, 6.508, 11.602], [8.466, 0.517, 15.055], [9.12, 7.509, 16.329], [2.399, 2.891, 21.596], [4.149, 4.305, 22.082], [7.66, 5.282, 18.424], [9.41, 2.643, 19.474], [4.149, 9.552, 22.096], [5.903, 5.417, 21.802], [5.991, 8.136, 19.554], [9.398, 2.887, 21.6], [0.649, 4.302, 22.082], [2.257, 8.138, 19.406], [3.724, 8.505, 13.103], [2.399, 0.165, 21.8], [9.32, 8.032, 19.534], [4.148, 8.178, 23.567], [0.494, 0.104, 17.993], [7.645, 2.93, 23.555], [4.472, 0.348, 17.529], [4.55, 4.905, 16.564], [9.4, 1.636, 23.184], [2.398, 8.139, 21.612], [4.146, 2.933, 23.553], [0.65, 9.55, 22.096], [6.307, 3.641, 17.943], [7.818, 1.506, 19.834], [0.629, 9.416, 19.85], [0.669, 5.336, 18.402], [4.195, 4.096, 19.757], [7.651, 4.303, 22.086], [0.649, 5.737, 23.613], [7.608, 9.266, 19.944], [4.15, 0.494, 23.612], [5.896, 2.892, 21.598], [5.897, 8.14, 21.612], [4.436, 1.439, 19.306], [7.572, 6.812, 19.764], [0.65, 0.493, 23.614], [0.652, 2.931, 23.553], [0.644, 6.882, 19.72], [2.399, 6.884, 23.191], [9.59, 8.976, 17.722], [7.655, 5.736, 23.616], [9.399, 0.16, 21.804], [5.901, 0.165, 21.802], [0.674, 4.043, 19.987], [2.782, 6.39, 18.523], [9.317, 6.52, 18.181], [7.289, 2.805, 15.744], [9.4, 5.415, 21.798], [9.397, 8.136, 21.611], [4.149, 5.738, 23.611], [6.182, 2.443, 19.57], [7.648, 9.55, 22.098], [5.9, 1.641, 23.183], [3.662, 9.82, 15.606], [2.476, 2.502, 19.344], [5.385, 8.829, 17.67], [9.326, 1.391, 17.592], [2.4, 1.641, 23.182], [4.085, 8.994, 19.935], [2.398, 5.417, 21.797], [5.519, 6.327, 18.438], [7.635, 4.041, 20.035], [10.272, 0.671, 13.943], [7.65, 0.491, 23.617], [9.401, 6.883, 23.191], [0.649, 8.178, 23.567], [5.901, 6.886, 23.193], [1.912, 8.923, 17.51], [7.644, 8.177, 23.569], [6.516, 0.809, 17.529], [5.593, 3.366, 16.211], [3.831, 3.044, 11.282], [0.762, 0.1, 15.934], [4.742, 8.944, 14.406], [1.742, 3.533, 13.698], [7.324, 8.502, 15.969], [3.971, 5.107, 18.241], [7.771, 7.49, 13.439], [4.529, 1.988, 16.374], [9.41, 4.119, 18.092], [4.947, 7.374, 15.166], [5.964, 7.323, 16.598], [7.898, 9.149, 14.226], [7.889, 1.328, 16.525], [1.506, 9.963, 13.67], [2.341, 3.97, 17.982], [9.941, 6.182, 14.205], [2.47, 0.915, 17.982], [7.445, 6.121, 16.527], [0.621, 2.426, 14.403], [1.904, 9.286, 15.673], [3.338, 2.805, 13.869], [9.603, 8.795, 14.848], [0.618, 1.566, 19.467]]}, "run_times": ["melt and quench of 2 cells with the learned potential PET-MAD, 64 runs (168 atoms): 2,478 to 6,967 s each on 4 vCPUs (AMD EPYC, Intel Xeon).", "r²SCAN relaxation, 127 runs (168 atoms): 91 to 1,007 s each on 16 vCPUs (AMD EPYC, Intel Xeon).", "HSE06 single point, 4 runs (168 atoms): 656 to 1,028 s each on 16 vCPUs (AMD EPYC, Intel Xeon)."]}